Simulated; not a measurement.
{"fragment": "star-C4", "formula": "C4", "abbreviations": {"star-C4": "three bare carbon atoms around a fourth, C4"}, "face": "Al₃Ti(110)", "about": "Part of a survey of atoms and small clusters of C, B, Si and P, some with N or O, which a precursor or co-reactant might leave in the thermal atomic layer deposition of Al3Ti on itself. The slab was cut from the crystal at rev-vdW-DF2's lattice (a = 3.833, c = 8.610 Å), and is 8.1 Å thick, with its lowest 57% of atoms held and Al outermost. In rev-vdW-DF2 it had the lowest surface energy of 23 endings of 9 low-index faces that aren't polar, each in its smallest cell, at chemical potentials midway between those of the film's equilibria with its two neighbouring solids. In rev-vdW-DF2's tests of this slab with Cl, CO and an adatom, a finer k-mesh than the energies' moved an energy of adsorption by up to 0.03 eV (1.9%), a wider cell (where the site was the same) by 0.007 eV (0.5%), and more held layers by 0.07 eV (4.5%), where the percentages are of those energies' mean size.", "method": "Plane-wave PAW DFT. rev-vdW-DF2 made the structures and vibrations, from starts that learned potentials proposed, and r²SCAN+rVV10, optB88-vdW and RPBE are single points on those structures. optB88-vdW is close kin to rev-vdW-DF2, so their agreement shows little, and RPBE has no dispersion, so it binds large fragments too weakly. A star marks what is adsorbed. Each fragment is alone in its cell on a clean face, where a film that grows is crowded and rough. Energies are electronic, with no zero-point energy unless they say so. The slab is Al66Ti18, with its lowest 48 atoms held, in a cell of 1.40 nm² by 22.5 Å, with a dipole correction. Its k-mesh is 2×2 shifted for structures and 3×3 shifted for energies, which are extrapolated from a Gaussian smearing of 0.2 eV. Each energy had a search for lower electronic states. rev-vdW-DF2's also tested for a magnet, and the other methods have spin only where it found one. Free molecules and solids were relaxed in rev-vdW-DF2 too, in cells and meshes of their own, and each method has one cutoff for them and the slab. Atoms count as bonded within 1.22 times the sum of their covalent radii plus 0.1 Å, and hollows of different stacking aren't told apart. Wavenumbers are with the slab held still, so by the reduced mass the stretch of a bond to one of its atoms is too low, by up to about half where that atom is much the lighter.", "search": "The learned potential PET-MAD relaxed 112 starts, which were made by docking it at random sites. It then tried 64 changes to the lowest. Another learned potential relaxed 144 more starts. DFT relaxed 5 of the proposed structures.", "known_errors": ["Against 9 binding energies of H, O and small molecules on Ru, Rh and Ir, derived from measurements, the mean absolute error was 0.33 eV (29% of the mean size) in rev-vdW-DF2, 0.49 (43%) in r²SCAN+rVV10, 0.33 (29%) in optB88-vdW and 0.29 (25%) in RPBE. In rev-vdW-DF2, all of them were too strong. RPBE's error is mostly that of NH₃ and two alkanes, which it binds too weakly or not at all. In rev-vdW-DF2, 7 differences between them of over 0.2 eV (0.61 on average) were 25% off, and 100% had the right sign. So rev-vdW-DF2 missed our pass mark (0.2 eV and 25%, with differences under 50% off and 85% right in sign). Trends between faces are barely tested. No measured case had a halogen, a precursor or a large ligand, or was on Mo or a compound.", "No measured case had B, Si, P, a bare cluster or a C–C scission, and the error in an energy of formation grows with each atom.", "A random 75 early fragments were searched again, about three times as hard and from another seed. In rev-vdW-DF2 that found a state over 0.1 eV lower (3% of a mean formation energy) in 6 of them, by at most 0.8 eV. The larger ones among them had had about 50 to 65 starts on PET-MAD, where later ones have 112."], "first_starts_that_became_something_else_on_PET-MAD": {"CCCC*": 46, "cyclo[C(C)CC]*": 10, "[C]12[C]3[C]1[C]23*": 1}, "formation_energy_eV": {"reaction": "4 CH4(g) → star-C4* + 8 H2(g)", "rev-vdW-DF2": 7.2, "r²SCAN+rVV10": 8.24, "optB88-vdW": 7.02, "RPBE": 8.72, "range": "1.70 eV, 22% of their mean size (1.22 eV without RPBE)", "signs": "agree"}, "formation_energy_per_atom_eV": {"rev-vdW-DF2": 1.8, "r²SCAN+rVV10": 2.06, "optB88-vdW": 1.76, "RPBE": 2.18}, "in_rev-vdW-DF2": {"bonded": "C to 2 Al and 1 Ti (×3); C to 1 Ti", "bonds_to_the_slab_Å": {"C1–Al(s)": [1.95, 2.06], "C1–Ti(s)": [2.15], "C2–Ti(s)": [2.11], "C3–Al(s)": [1.95, 2.06], "C3–Ti(s)": [2.15], "C4–Al(s)": [1.92, 1.92], "C4–Ti(s)": [2.6]}, "own_bonds_Å": {"C1–C2": 1.46, "C2–C3": 1.46, "C2–C4": 1.42}, "bader_charge_e": "not given, as its basins were doubtful", "work_function_eV": {"clean": 4.3, "with_it": 4.33}, "d_band_centre_of_the_bonded_atoms_when_clean_eV": 1.23, "largest_move_of_a_slab_atom_Å": 0.51, "wavenumbers_cm-1": "272 286 377 402 447 519 546 716 745 1003 1134 1270", "poses_and_their_eV_above_it_on_the_structures_mesh": [["C to 3 Al and 1 Ti; C to 1 Ti; C to 2 Al and 1 Ti (×2)", -0.02], ["C to 2 Al and 1 Ti (×3); C to 1 Ti", 0.0], ["C to 3 Al and 1 Ti (×2); C to 3 Al; C to 2 Al", 0.31]], "structure_Å": "C1 0.00 0.00 0.28; C2 -1.20 -0.70 0.73; C3 -2.40 0.00 0.29; C4 -1.20 -2.12 0.77; Ti(s) -1.20 -0.65 -1.37; Al(s) 1.54 -0.56 -0.96; Al(s) 0.25 1.93 0.21; Al(s) -3.94 -0.56 -0.96; Al(s) -2.65 1.94 0.21; Al(s) -2.74 -3.13 0.23; Al(s) 0.34 -3.12 0.23"}, "run_times": ["a search for a fragment's poses with the learned potential PET-MAD (88 atoms): 731 s on 16 vCPUs (Intel Xeon).", "relaxations with a learned potential, and not DFT (88 atoms): 15 s on one shared H100.", "rev-vdW-DF2 relaxation of a slab, 6 runs (84 to 88 atoms): 22 to 125 s each on 16 vCPUs (AMD EPYC, Intel Xeon).", "rev-vdW-DF2 single point on a slab, with a search for lower electronic states, 4 runs (84 to 88 atoms): 23 to 414 s each on 16 vCPUs (AMD EPYC, Intel Xeon).", "r²SCAN+rVV10 single point on a slab, with a search for lower electronic states, 2 runs (84 to 88 atoms): 110 to 167 s each on 16 vCPUs (AMD EPYC).", "optB88-vdW single point on a slab, with a search for lower electronic states, 2 runs (84 to 88 atoms): 43 to 96 s each on 16 vCPUs (AMD EPYC, Intel Xeon).", "RPBE single point on a slab, with a search for lower electronic states, 2 runs (84 to 88 atoms): 24 to 31 s each on 16 vCPUs (AMD EPYC).", "rev-vdW-DF2 force constants of an adsorbate by finite differences in the DFT code (88 atoms): 290 s on 16 vCPUs (AMD EPYC)."]}